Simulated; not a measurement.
{"formula": "Fr2PuBr6", "space_group": "Fm-3m", "property": "band gap", "method": {"name": "HSE06, without phonons or spin–orbit coupling", "program": "dft", "known_error": "We have no test on such magnets, and in our tests on four magnetic dioxides of actinides HSE06 missed the measured gap by 0.3 eV on average."}, "notes": ["Whether the gap is direct is judged in the zone of the magnetic cell, which is twice as large as the crystal's primitive cell and folds its bands.", "Spin–orbit coupling, which is left out, splits a partly filled f shell, and may change this gap markedly.", "The remaining notes are on the crystal's structure and ground state.", "Nearly all the compounds of Fr from which the hull is built are copies of like elements' compounds, so a missing competing phase is likelier than usual.", "A partly filled 5f shell has several states in r²SCAN, and a calculation can end in one that is up to 0.1 eV per atom above the lowest, with another gap and another ranking of the magnetic orders.", "r²SCAN puts the filled 5f levels of plutonium too high and the empty ones too low, so the real gap may be much wider than r²SCAN's, as it was by 1.5 to 2 eV in our tests of three dioxides.", "r²SCAN+rVV10 can choose the wrong magnetic order, or give one to a crystal that really has none."], "caution": "The crystal's structure or ground state is in some doubt; see the notes after the results.", "structure": {"cell": {"a": 11.041}, "sites": [["Fr", "8c", 0.25, 0.25, 0.25], ["Pu", "4a", 0, 0, 0], ["Br", "24e", 0.2491, 0, 0]], "relaxed_in": "r²SCAN+rVV10", "starting_structure": "a guess, made by putting other elements into another crystal's structure, with its cell estimated from like compounds, by learned potentials and a fit to DFT's volumes"}, "values": {"band_gap_eV": 2.38, "gap_type": "indirect", "least_direct_gap_eV": 2.41, "band_gap_with_spin_orbit_eV": null}, "ground_state": {"method": "r²SCAN+rVV10", "program": "dft", "energy_above_hull_meV_per_atom": 14, "band_gap_eV": 0.78, "band_gap_with_spin_orbit_eV": 0.88, "magnetic_order": "antiferromagnetic"}, "notes_on_the_results": {"notes": ["HSE06 with spin–orbit coupling isn't set up here for magnets. The change that the coupling makes in r²SCAN+rVV10 would leave a gap of 2.48 eV, but what it does to this partly filled shell there needn't hold in HSE06.", "The remaining notes are on the crystal's structure and ground state.", "The crystal lies 14 meV per atom above another structure of this formula, one built by analogy with a form of Cs₂PuCl₆, in space group P-3m1.", "The ground state's moments on plutonium are the spins alone, without the orbital moments that spin–orbit coupling brings. The real moments on plutonium, and their order, may be quite different, or they may vanish.", "In its magnetic order, a distortion strains the crystal by up to 0.4% and shifts atoms by up to 0.01 Å, which is averaged out in the structure that is given."]}, "run_times": {"this_property": ["HSE06 single point with band energies, 2 runs (18 atoms, 16 k-points, bands at 1 k-point, spin-polarised): 6.7 to 6.9 min each on 32 vCPUs (Intel Xeon).", "PBEsol+U single point, 2 runs (18 atoms, 4 k-points, spin-polarised): 21 s to 2.6 min each on 4 vCPUs (Intel Xeon).", "PBEsol+U search for the lowest filling of the orbitals (18 atoms, 4 k-points, spin-polarised, light settings): 5.7 min on 4 vCPUs (Intel Xeon).", "Together these used 7.8 vCPU-hours."]}}